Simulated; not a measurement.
{"formula": "Pd3Pb", "space_group": "Pm-3m", "property": "relaxed structure and ground state", "method": {"name": "PBE", "program": "dft", "in_general": "The crystal is relaxed with density functional theory in a plane-wave PAW code, using PBE, a GGA functional, with spin. DFT starts from a learned potential's guess (PET-MAD or PET-OMat) where that lies near the starting structure, and from the starting structure too where the guess goes far. A few collinear magnetic orders are tried wherever a moment survives, and the relaxation keeps the starting symmetry unless such an order lowers it. All this is at 0 K, for perfectly ordered crystals, without zero-point energy, spin–orbit coupling, a Hubbard U or long-range dispersion forces."}, "structure": {"cell": {"a": 4.111}, "sites": [["Pd", "3c", 0, 0.5, 0.5], ["Pb", "1a", 0, 0, 0]], "relaxed_in": "PBE", "starting_structure": "a measured one from the Crystallography Open Database", "before_relaxation": {"space_group": "Pm-3m", "cell": {"a": 4.014}, "sites": [["Pd", "3c", 0, 0.5, 0.5], ["Pb", "1a", 0, 0, 0]]}}, "values": {"volume_Å3_per_atom": 17.37, "density_g_per_cm3": 12.59, "formation_energy_eV_per_atom": -0.284, "band_gap_eV": 0.0, "magnetic_order": "none"}, "measured": ["Measured at an unlisted temperature: a = 4.014 Å (Zeitschrift für Metallkunde 37, 137, 1946; COD 1538795). Cells that old were often given in kX units, and so may be 0.2% too short. The relaxed volume is 7.4% larger."], "notes_on_the_results": {"notes": ["Relaxed Pd₃Pb: space group Pm-3m, 4 atoms in the primitive cell, 17.37 Å³ per atom, 12.59 g/cm³", "Neighbours: Pd has 8 Pd at 2.91 Å and 4 Pb at 2.91 Å [cuboctahedron]. Pb has 12 Pd at 2.91 Å [cuboctahedron].", "Formation energy: −0.284 eV per atom, from fcc Pd (space group Fm-3m) and fcc Pb (space group Fm-3m).", "Magnetism: no moments. No lower state came from starting with parallel spins.", "Band gap (PBE): none, as the valence and conduction bands overlap, by at least 0.48 eV. The density of states at the Fermi level, averaged over about 0.1 eV, is 0.20 per eV per atom."]}, "run_times": {"this_calculation": ["PBE single point, 4 runs (4 atoms): from 2 s (128 k-points, spin-polarised) to 5 s (500 k-points, spin-polarised, light settings) on 4 vCPUs (AMD EPYC), summing to 13 s.", "PBE relaxation, 2 runs (4 atoms): 6 s (9×9×9 k-mesh, 4 steps) and 6 s (3,456 k-points, 3 steps) on 4 vCPUs (AMD EPYC).", "PBE single point with band energies, 3 runs (4 atoms, 686 k-points): from 4 s (bands at 118 k-points) to 6 s (bands at 385 k-points) on 4 vCPUs (AMD EPYC), summing to 14 s.", "Together these used 2.6 vCPU-minutes."]}}